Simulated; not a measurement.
{"formula": "CaAu2GeSe4", "space_group": "I222", "property": "Bader charges", "method": {"name": "r²SCAN+rVV10, with Bader's analysis of the density", "program": "our DFT code", "known_error": "In our tests on over 100 crystals, our DFT code's and VASP's mean charges of an element differed by 0.01 e in the median, and by about 0.3 e at most, in perchlorates, where our DFT code's match a calculation with all the electrons."}, "notes": ["A Bader charge is not an oxidation state: in a salt it's usually smaller, and in an alloy it also counts how the atoms share the space.", "Our own script averages the atoms' charges, and gives any maximum of the density on a bond between two like atoms of a non-metal or metalloid to those atoms.", "The values leave out spin–orbit coupling.", "The remaining notes are on the crystal's structure and ground state.", "The gap in r²SCAN+rVV10 is typically 20 to 30% too narrow, by our tests."], "values": {"mean_charges_e": {"Ca": 1.54, "Au": -0.04, "Ge": 0.97, "Se": -0.61}, "mean_basin_volumes_Å3": {"Ca": 15.5, "Au": 27.4, "Ge": 15.2, "Se": 30.1}}, "structure": {"cell": {"a": 6.584, "b": 7.136, "c": 8.773}, "sites": [["Ca", "2a", 0, 0, 0], ["Au", "4h", 0.5, 0.2866, 0], ["Ge", "2d", 0, 0.5, 0], ["Se", "8k", 0.2004, 0.3049, 0.1622]], "relaxed_in": "r²SCAN+rVV10", "starting_structure": "a calculated one from the Alexandria database"}, "ground_state": {"method": "r²SCAN+rVV10", "program": "our DFT code", "energy_above_hull_meV_per_atom": 68, "magnetic_order": "none"}, "run_times": {"this_property": ["Our DFT code, r²SCAN+rVV10 single point with Bader charges (8 atoms, 192 k-points): 28 s on 4 vCPUs (AMD EPYC)."]}}